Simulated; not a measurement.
{"formula": "LaBSe3", "space_group": "Pna2_1", "property": "electronic permittivity and Born charges", "method": {"name": "HSE06 perturbation theory, with the ions held, on the structure from r²SCAN", "program": "dft", "known_error": "In our tests of HSE06 on 19 crystals without moments, the electronic permittivity was typically 2% from the measured one, and at worst 35% too low."}, "notes": ["The indices and the reflectance, at normal incidence, hold well below the gap and above the vibrations, and the polarisability is by Clausius and Mossotti's relation. A single permittivity is a mean over directions, and the single index and the reflectance follow from the mean electronic permittivity. The principal indices are listed lowest first, and the birefringence is their spread.", "Tensors have x along a and y in the plane of a and b, and a Born tensor is that of the atom at its site's listed position, with a row for each direction of the field. An element's sites are numbered in the structure's order.", "The structure's stability wasn't tested in HSE06.", "The remaining notes are on the crystal's structure and ground state.", "The gap in r²SCAN is typically 20 to 30% too narrow, by our tests."], "caution": "Some of these results are doubtful; see the notes after them.", "structure": {"cell": {"a": 8.108, "b": 6.341, "c": 9.466}, "sites": [["La", "4a", 0.1146, 0.0724, 0], ["B", "4a", 0.1463, 0.5983, 0.1705], ["Se", "4a", 0.0001, 0.5964, 0.0085], ["Se", "4a", 0.175, 0.8422, 0.2949], ["Se", "4a", 0.2013, 0.8634, 0.703]], "relaxed_in": "r²SCAN", "starting_structure": "a calculated one from the Open Quantum Materials Database"}, "values": {"electronic_permittivity": 6.59, "refractive_index": 2.57, "principal_refractive_indices": [2.491, 2.596, 2.614], "birefringence": 0.124, "reflectance_below_the_gap": 0.193, "electronic_polarisability_Å3_per_formula_unit": 18.9, "electronic_permittivity_tensor": [[6.2, 0, 0], [0, 6.84, 0], [0, 0, 6.74]], "born_charges_e": [{"site": "La", "mean": 4.18, "tensor": [[3.88, -0.02, -0.4], [-0.06, 4.3, -0.48], [0.2, -0.27, 4.37]]}, {"site": "B", "mean": 1.5, "tensor": [[1.17, -1.01, 1.05], [-0.75, 1.73, 0.63], [0.93, 0.97, 1.61]]}, {"site": "Se1", "mean": -1.93, "tensor": [[-2.0, -0.26, -0.83], [-0.26, -2.3, -0.07], [-0.86, -0.12, -1.5]]}, {"site": "Se2", "mean": -1.92, "tensor": [[-1.19, 0.59, 0.07], [0.55, -1.92, -0.13], [-0.15, -0.27, -2.63]]}, {"site": "Se3", "mean": -1.84, "tensor": [[-1.86, -0.4, 0.06], [-0.37, -1.81, -0.7], [0.24, -0.69, -1.85]]}]}, "ground_state": {"method": "r²SCAN", "program": "dft", "energy_above_hull_meV_per_atom": 39, "magnetic_order": "none"}, "notes_on_the_results": {"notes": ["Those differ slightly, which adds to the error of any difference between the runs, and can by itself fail a check.", "The field's k-mesh was a little too coarse. So HSE06's response is corrected by two thirds of the change that r²SCAN shows from that mesh to a converged one, since HSE06's electronic permittivity changed by about that share in our tests. Uncorrected, the mean electronic permittivity is 6.48."]}, "run_times": {"this_property": ["HSE06 single point (20 atoms, 12 k-points): 45 s on 16 vCPUs (AMD EPYC).", "HSE06 DFPT permittivity and Born charges with their ground state (20 atoms, 12 k-points): 16 min on 32 vCPUs (Intel Xeon).", "r²SCAN DFPT permittivity and Born charges with their ground state (20 atoms, 12 k-points): 1.7 min on 16 vCPUs (AMD EPYC).", "r²SCAN DFPT permittivity and Born charges with their ground state (20 atoms, 36 k-points, further k-points of its own for the field's response): 31 s on 16 vCPUs (AMD EPYC).", "Together these used 9.4 vCPU-hours."]}}